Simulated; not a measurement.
{"formula": "K2ZnH4", "space_group": "Pnma", "property": "Seebeck coefficient against doping and temperature", "of": {"carriers": "electrons"}, "method": {"name": "Boltzmann equation at a constant relaxation time, on r²SCAN's bands with spin–orbit coupling", "program": "The DFT code and BoltzTraP2 26.3.1", "known_error": "In our only tests with gaps over 1 eV in r²SCAN, on three oxides and TiCoSb, whose gaps reach 2.2 eV, it fell short of all 14 measured coefficients, typically by a third. Our checks add no k-points between the lines that a note describes, so a value can occasionally be off by several times what they show, above all where many bands cross near an edge, as in a supercell."}, "notes": ["Each mass is that of one parabolic band with as many electrons and the same conductivity or Seebeck coefficient.", "The values without an axis are for grains of all orientations side by side.", "While one sign of carrier conducts, the coefficient depends on how the relaxation time changes with energy, and not on its length. The second set of values has scattering in proportion to the density of states, which in doped crystals missed measurements by more, nearly always falling short, and sometimes had the wrong sign.", "The highest power factor is sought among the dopings of 10¹⁷ to 10²¹ per cm³ that give the coefficient the carriers' own sign, and leave the Fermi level within 0.5 eV of the gap.", "Doping only moves the Fermi level in the static crystal's bands, which is crude at 10²¹ per cm³. Phonon drag and polarons are left out, and whether the crystal can be so doped or so heated isn't calculated.", "The remaining notes are on the crystal's structure and ground state.", "The gap in r²SCAN is typically 20 to 30% too narrow, by our tests."], "structure": {"cell": {"a": 7.74, "b": 5.769, "c": 10.156}, "sites": [["K", "4c", 0.0159, 0.25, 0.186], ["K", "4c", 0.3411, 0.25, 0.9064], ["Zn", "4c", 0.2621, 0.25, 0.5813], ["H", "4c", 0.194, 0.25, 0.4276], ["H", "4c", 0.4729, 0.25, 0.5906], ["H", "8d", 0.1842, 0.0181, 0.6534]], "relaxed_in": "r²SCAN", "starting_structure": "a calculated one from the Materials Project"}, "values": {"net_doping_per_cm3": [1e+18, 1e+19, 1e+20, 1e+21], "seebeck_coefficient_microvolt_per_K": {"300 K": [-583, -386, -202, -55], "600 K": [-671, -473, -277, -98], "900 K": [-715, -517, -320, -132]}, "seebeck_coefficient_with_scattering_by_density_of_states_microvolt_per_K": {"300 K": [-507, -313, -150, -39], "600 K": [-622, -425, -235, -71], "900 K": [-673, -475, -280, -97]}, "seebeck_coefficient_by_axis_microvolt_per_K": {"a": {"300 K": [-586, -389, -202, -52], "600 K": [-670, -472, -276, -97], "900 K": [-715, -517, -320, -134]}, "b": {"300 K": [-582, -385, -202, -58], "600 K": [-671, -473, -277, -95], "900 K": [-712, -513, -316, -123]}, "c": {"300 K": [-580, -384, -201, -58], "600 K": [-675, -477, -282, -108], "900 K": [-726, -528, -331, -148]}}, "conductivity_over_relaxation_time_1e18_per_ohm_m_s": {"300 K": [0.036, 0.36, 3.5, 34], "600 K": [0.034, 0.34, 3.4, 32], "900 K": [0.033, 0.33, 3.2, 30]}, "conductivity_over_relaxation_time_by_axis_1e18_per_ohm_m_s": {"a": {"300 K": [0.047, 0.47, 4.7, 44], "600 K": [0.046, 0.46, 4.5, 42], "900 K": [0.043, 0.43, 4.3, 40]}, "b": {"300 K": [0.046, 0.46, 4.5, 44], "600 K": [0.044, 0.44, 4.4, 41], "900 K": [0.041, 0.41, 4.1, 38]}, "c": {"300 K": [0.015, 0.14, 1.4, 14], "600 K": [0.014, 0.14, 1.4, 14], "900 K": [0.014, 0.14, 1.4, 13]}}, "fermi_level_above_the_conduction_band_bottom_eV": {"300 K": [-0.1, -0.04, 0.03, 0.18], "600 K": [-0.27, -0.15, -0.02, 0.17], "900 K": [-0.46, -0.28, -0.09, 0.15]}, "conductivity_mass_in_electron_masses": {"300 K": [0.78, 0.79, 0.8, 0.83], "600 K": [0.82, 0.82, 0.82, 0.87], "900 K": [0.86, 0.86, 0.87, 0.93]}, "seebeck_mass_in_electron_masses": {"300 K": [2.0, 2.0, 2.1, 1.9], "600 K": [2.0, 2.0, 2.0, 1.8], "900 K": [1.9, 1.9, 1.8, 1.7]}, "highest_power_factor_over_relaxation_time_1e10_W_per_m_K2_s": {"300 K": 16, "600 K": 37, "900 K": 55}, "doping_at_that_power_factor_per_cm3": {"300 K": 2e+20, "600 K": 4e+20, "900 K": 6e+20}, "seebeck_coefficient_at_that_power_factor_microvolt_per_K": {"300 K": -138, "600 K": -160, "900 K": -167}, "gap_of_these_bands_eV": 4.65}, "ground_state": {"method": "r²SCAN", "program": "dft", "energy_above_hull_meV_per_atom": 0, "magnetic_order": "none"}, "notes_on_the_results": {"notes": ["The bands have a gap of 4.65 eV, against a gap of 4.65 eV without spin–orbit coupling.", "Within 0.3 eV of their bottom, the conduction bands have minima at a point near k = (0, 0.36, 0) (2 valleys), at the zone-boundary point k = (0, 0.5, 0.5) (one valley, shared by 2 bands, 0.03 eV higher) and at a point near k = (0.25, 0, 0) (2 valleys, 0.07 eV higher). Here k is in the reciprocal axes of the conventional cell. Valleys with a barrier of under 15 meV between them count as one. Where two bands cross, the interpolation can make the crossing look like a valley.", "The sums count the calculated bands' states within 1.2 eV of the band edges, with BoltzTraP2's limit on the Fermi function's argument (fd._FD_XMAX) set to 60. For the second set, our script finds the mean squared velocity at each energy in bins of 0.005 meV, on up to eight randomly shifted k-meshes.", "BoltzTraP2 interpolated the bands from 586 k-points that symmetry leaves distinct, and misses further points near the edges by about 1 meV. The crystal's lattice planes lie up to 10.2 Å apart, so each k-point near a band edge was put on a line of 12 across the zone, at right angles to those planes. As a check, the sums were repeated with lines of half as many, and with a Fourier series that is smoother from one line to the next, each time with other random shifts. That changes the given tables of Seebeck coefficients and conductivities by 2% or less, with a coefficient's size taken as at least 86 μV/K and at most 500."]}, "run_times": {"this_property": ["r²SCAN+SOC single point with band energies, 4 runs (28 atoms, 24 k-points): from 35 s (bands at 4 k-points) to 3.4 min (bands at 171 k-points) on 16 vCPUs (Intel Xeon), summing to 5.8 min.", "r²SCAN+SOC single point with band energies, 2 runs (28 atoms, 24 k-points, bands at 156 k-points): 1.9 to 6.8 min each on 16 vCPUs (Intel Xeon).", "BoltzTraP2, band interpolation and Boltzmann transport, 3 runs (28 atoms, 20 bands): from 21 s to 35 s (both of those: 586 irreducible k-points) on 4 vCPUs (AMD EPYC), summing to 82 s.", "BoltzTraP2, band interpolation and search for valleys (28 atoms, 20 bands, 280 irreducible k-points): 4 s on 4 vCPUs (AMD EPYC).", "Together these used 4.0 vCPU-hours."]}}